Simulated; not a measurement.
{"formula": "CsNa2Bi", "space_group": "P-3m1", "property": "band gap", "method": {"name": "HSE06, without phonons or spin–orbit coupling, but for the values that name the coupling", "program": "dft", "known_error": "In our tests on 56 compounds of Tl, Pb or Bi, HSE06 without spin–orbit coupling missed the measured gap by 0.5 eV on average, and was usually too wide."}, "notes": ["The change that spin–orbit coupling makes to the gap is from HSE06 made self-consistent with it.", "In our tests on 16 gaps under 4 eV, HSE06 with the coupling was 0.2 eV narrower than measured on average, and it can be 1 eV narrower in an ionic crystal."], "caution": "Some of these results are doubtful; see the notes after them.", "values": {"band_gap_eV": 0.47, "gap_type": "indirect", "valence_top_at": "A", "conduction_bottom_at": "Γ", "least_direct_gap_eV": 0.57, "least_direct_gap_at": "Γ", "band_gap_with_spin_orbit_eV": 0.0}, "structure": {"cell": {"a": 5.578, "c": 11.332}, "sites": [["Cs", "2d", "1/3", "2/3", 0.1001], ["Na", "2c", 0, 0, 0.3192], ["Na", "2d", "1/3", "2/3", 0.429], ["Bi", "2d", "1/3", "2/3", 0.7108]], "relaxed_in": "r²SCAN+rVV10", "starting_structure": "a guess, made by putting other elements into another crystal's structure, and relaxing or resizing it with learned potentials"}, "ground_state": {"method": "r²SCAN+rVV10", "program": "dft", "energy_above_hull_meV_per_atom": 5, "band_gap_eV": 0.38, "band_gap_with_spin_orbit_eV": 0.0, "magnetic_order": "none"}, "notes_on_the_results": {"notes": ["At their nearest, the two edges' k-points lie 0.28 Å⁻¹ apart.", "With the coupling, any gap is under 0.05 eV."]}, "run_times": {"this_property": ["HSE06 single point with band energies, 2 runs (8 atoms): 32 s (36 k-points, bands at 4 k-points) and 42 s (75 k-points, bands at 6 k-points) on 16 vCPUs (Intel Xeon).", "HSE06+SOC single point with band energies (8 atoms, 36 k-points, bands at 1 k-point): 2.8 min on 16 vCPUs (Intel Xeon).", "Together these used 65 vCPU-minutes."]}}